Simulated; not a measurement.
{"formula": "URh2Ge2", "space_group": "P4/nmm", "property": "magnetic ground state among collinear orders", "method": {"name": "r²SCAN", "program": "dft", "known_error": "On compounds of Ce, Yb and the actinides in our tests, it told rightly whether a magnet has a net moment or is an antiferromagnet in 29 of 41, and gave moments to 30 of 43 that have no magnetic order."}, "notes": ["The moments are spins alone, and a site's is that within a sphere whose radius is about 0.4 of its atom's shortest bond.", "A label such as Rh1 counts that element's sites, in the structure's order.", "The values with spin–orbit coupling rest on a further run, with no atom moved and the spins started along c. All the others leave it out.", "A real form can lie above another if it is made at high pressure or temperature. DFT can also misrank two forms, as r²SCAN puts rutile above anatase, and hcp Co above bcc.", "A partly filled 5f shell has several states in r²SCAN, and a calculation can end in one that is up to 0.1 eV per atom above the lowest, with another gap and another ranking of the magnetic orders. In our tests, r²SCAN's volumes for metals with moments on uranium ran from 4% too small to 7% too large.", "The moments on uranium are the spins alone, without the orbital moment, which opposes the spin and is usually as large or larger. The real moments on uranium, and their order, may be quite different, and in many such metals they vanish.", "The fillings of the 5f orbitals in these states weren't compared, so some of the difference between them may not be a coupling of the spins.", "DFT can miss strong correlation in the 5f bands of uranium, so the real states at the Fermi level may be quite different.", "r²SCAN can give a metal moments that are too large, or that the real one lacks, and can choose the wrong order."], "caution": "Some of these results are doubtful; see the notes after them.", "values": {"magnetic_order": "antiferromagnetic", "kind_of_order_is_decided_in_this_method": true, "net_moment_μB_per_formula_unit": 0.0, "site_moments_μB": {"U": [2.45, -2.45], "Rh1": [0.03, -0.03]}, "with_spin_orbit": {"sizes_of_spin_moments_μB": {"U": 2.25}}, "without_it_on_the_same_k_points": {"sizes_of_spin_moments_μB": {"U": 2.45}}, "list_of_orders": [{"order": "the ground state's order (spins opposed in none of the U–U pairs at 4.24 Å, all at 5.67 Å and none at 5.91 Å)", "energy_meV_per_magnetic_atom": -181}, {"order": "spins opposed in none of the U–U pairs at 4.24 Å, all at 5.67 Å and all at 5.91 Å", "energy_meV_per_magnetic_atom": -179}, {"order": "spins opposed in none of the U–U pairs at 4.24 Å, none at 5.67 Å and all at 5.91 Å", "energy_meV_per_magnetic_atom": -162}, {"order": "spins opposed in half of the U–U pairs at 4.24 Å, half at 5.67 Å and half at 5.91 Å", "energy_meV_per_magnetic_atom": -134}, {"order": "spins opposed in all of the U–U pairs at 4.24 Å, half at 5.67 Å and half at 5.91 Å", "energy_meV_per_magnetic_atom": -31}, {"order": "parallel spins", "energy_meV_per_magnetic_atom": 0}]}, "structure": {"origin_choice": 2, "cell": {"a": 4.248, "c": 9.878}, "sites": [["U", "2c", 0.25, 0.25, 0.2581], ["Rh", "2a", 0.75, 0.25, 0], ["Rh", "2c", 0.25, 0.25, 0.6266], ["Ge", "2b", 0.75, 0.25, 0.5], ["Ge", "2c", 0.25, 0.25, 0.8696]], "relaxed_in": "r²SCAN", "starting_structure": "a calculated one from the Materials Project"}, "ground_state": {"method": "r²SCAN", "program": "dft", "energy_above_hull_meV_per_atom": 7}, "notes_on_the_results": {"notes": ["By their coarse meshes of k-points, the list's energies can be several meV off.", "The crystal lies 7 meV per atom above another structure of this formula, one from the Materials Project in space group I4/mmm.", "Spins are parallel out to 4.25 Å, and opposed in all of the U–U pairs at 5.64 Å and in none at 5.92 Å. The spins form (001) layers 4.8 to 5.1 Å apart, two up and two down.", "This is the lowest state found from seven collinear starts. The list's distances and energies, per U, are from rougher runs with fewer k-points, on the structure relaxed from parallel spins. With the two compared states relaxed and with the full k-points, this state lies 27 meV per U below parallel spins. The list leaves out the state without moments, which lies at +726.", "The list's differences are far larger than the final runs', so its states probably have other fillings of the orbitals, and those differences aren't couplings of the spins."]}}